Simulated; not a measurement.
{"formula": "NiSe2", "space_group": "Pa-3", "property": "relaxed structure and ground state", "method": {"name": "MS2", "program": "VASP 6.6.1", "in_general": "The crystal is relaxed with density functional theory in VASP, a plane-wave PAW code, using MS2, a meta-GGA functional, with spin. DFT starts from a learned potential's guess (PET-MAD or PET-OMat) where that lies near the starting structure, and from the starting structure too where the guess goes far. A few collinear magnetic orders are tried wherever a moment survives, and the relaxation keeps the starting symmetry unless such an order lowers it. All this is at 0 K, for perfectly ordered crystals, without zero-point energy, spin–orbit coupling, a Hubbard U or long-range dispersion forces. VASP gives the energies, forces and stresses, and our own optimiser moves the atoms and the cell, with the stress corrected for the finite cutoff. In our tests, runs on one structure settled in states up to 0.17 eV per atom apart, and volumes were up to 8% too small.", "caveats": ["The ground state's runs didn't search the filling of the open d or f shell, so a state of lower energy, perhaps with a gap, may have been missed.", "In our tests on magnetic metals, MS2's runs in VASP on one structure settled in states up to 0.17 eV per atom apart."]}, "values": {"volume_Å3_per_atom": 17.98, "density_g_per_cm3": 6.67, "formation_energy_eV_per_atom": -0.336, "band_gap_eV": 0.0, "magnetic_order": "antiferromagnetic", "net_spin_moment_μB_per_formula_unit": 0.0, "largest_atomic_spin_moment_μB": 1.28}, "structure": {"cell": {"a": 5.998}, "sites": [["Ni", "4a", 0, 0, 0], ["Se", "8c", 0.3853, 0.3853, 0.3853]], "relaxed_in": "MS2", "starting_structure": "a measured one from the Crystallography Open Database", "before_relaxation": {"space_group": "Pa-3", "cell": {"a": 5.961}, "sites": [["Ni", "4a", 0, 0, 0], ["Se", "8c", 0.38, 0.38, 0.38]]}}, "measured": ["Measured at an unlisted temperature: a = 5.961 Å (Adachi et al., Journal of the Physical Society of Japan 26, 631, 1969; COD 1537617). The relaxed volume is 1.9% larger. In the measured cell, the relaxed fractional coordinates put every atom within 0.06 Å of its measured place. One Se atom's nearest Se in the measured crystal lies at 2.48 Å, and in the relaxed one those two lie 2.38 Å apart. Either the calculation or the measurement may be at fault, since published coordinates are often much less sure than the cell."], "notes_on_the_results": {"notes": ["Relaxed NiSe₂: space group Pa-3, 12 atoms in the primitive cell, 17.98 Å³ per atom, 6.67 g/cm³", "Neighbours: Ni has 6 Se at 2.51 Å [NiSe₆ octahedron, angles 86 to 94°]. Se has 1 Se at 2.38 Å and 3 Ni at 2.51 Å.", "Formation energy: −0.336 eV per atom, from ferromagnetic fcc Ni (space group Fm-3m) and trigonal Se (space group P3_121).", "Magnetism: antiferromagnetic, with no net moment. Spins are opposed in 2/3 of the Ni–Ni pairs at 4.24 Å and in none at 6.00 Å. The spins form alternating (100) layers, 3.0 Å apart. The moments within atomic spheres, whose radii are about 0.4 of each atom's shortest bond and so grow with it, are Ni ±1.28, Se ±0.05 μB.", "No state is clearly lower than this one, of those found from eight collinear starts. On the structure relaxed from parallel spins, rougher runs with fewer k-points give the states these energies in meV per Ni, by the share of Ni–Ni pairs that are opposed: 2/3 at 4.26 Å and 1/3 at 6.02 Å, −107; this order (2/3 at 4.26 Å and none at 6.02 Å), −107; half at 4.26 Å and all at 6.02 Å, −93; half at 4.26 Å and 2/3 at 6.02 Å, −92; parallel, 0. With each relaxed and with the full k-points, this state lies 111 meV per Ni below parallel spins. The list leaves out further states, from −78 up.", "This order strains the crystal by up to 0.3%, which is averaged out in the structure above.", "Band gap (MS2): none, or under 0.05 eV, as the valence and conduction bands touch or nearly do. They are at most 0.01 eV apart, and the search goes no further. The density of states at the Fermi level, averaged over about 0.1 eV, is 0.04 per eV per atom."]}, "run_times": {"this_calculation": ["VASP, MS2 single point, 5 runs (12 atoms, light settings): from 3.4 min (108 k-points) to 21 min (108 k-points, spin-polarised) on 4 vCPUs (AMD EPYC), summing to 56 min.", "VASP, MS2 single point, 10 runs (spin-polarised): from 4.7 min (12 atoms, 108 k-points, light settings) to 20 min (24 atoms, 64 k-points) on 16 vCPUs, summing to 2.2 h.", "The learned potential PET-OMat, finite-difference Hessian to precondition DFT's relaxation, 3 runs: from 10 s (12 atoms) to 14 s (24 atoms) on 4 vCPUs, summing to 34 s.", "VASP, MS2 relaxation, 3 runs (spin-polarised, 6 steps): from 25 min (12 atoms, 54 k-points) to 71 min (24 atoms, 24 k-points) on 16 vCPUs, summing to 2.1 h.", "VASP, MS2 single point with band energies (12 atoms, 128 k-points, bands at 251 k-points, spin-polarised): 28 min on 16 vCPUs (Intel Xeon).", "Together these used 80 vCPU-hours."]}}